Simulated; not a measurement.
{"formula": "Bi(HSeO3)(SeO3)", "space_group": "Cmc2_1", "property": "piezoelectric response", "method": {"name": "r²SCAN+rVV10, from the Berry phases and stresses of strained cells, the Born charges and the vibrations at Γ, at 0 K, with the response to a field in r²SCAN", "program": "dft", "known_error": "In our tests of r²SCAN on three crystals like wurtzite, d₃₃ was 2 to 20% from the measured one, and a soft crystal's coefficients, or those whose electrons' and atoms' parts largely cancel, can be much further off."}, "notes": ["The H nuclei's zero-point motion is left out, and can change the response greatly where a hydrogen bond is short or a group of atoms turns easily.", "The coefficients are the independent ones of one domain, in Voigt's notation, with x along a and y in the plane of a and b. e is for a held strain, and d for a free crystal. Both change sign in the inverted crystal.", "The values leave out spin–orbit coupling.", "The remaining notes are on the crystal's structure and ground state.", "Without spin–orbit coupling, a wide gap in r²SCAN+rVV10 of an oxide of Bi is typically within about 10% of the measured edge of absorption.", "With spin–orbit coupling a gap in r²SCAN+rVV10 is usually too narrow, so it needn't be nearer the real one than the gap without."], "caution": "Some of these results are doubtful; see the notes after them.", "structure": {"cell": {"a": 5.704, "b": 6.706, "c": 17.17}, "sites": [["Bi", "4a", 0, -0.0634, 0], ["H", "4a", 0, 0.2844, 0.2859], ["Se", "4a", 0, 0.3576, 0.1072], ["Se", "4a", 0, 0.5528, 0.3684], ["O", "4a", 0, 0.2602, 0.0119], ["O", "4a", 0, 0.4268, 0.2756], ["O", "8b", 0.2289, 0.4317, 0.4084], ["O", "8b", 0.2296, 0.4848, 0.5952]], "relaxed_in": "r²SCAN+rVV10", "starting_structure": "a calculated one from the Materials Cloud three-dimensional crystals database, as copied in the data set Massive Atomic Diversity"}, "values": {"largest_longitudinal_e_C_per_m2": 0.32, "largest_longitudinal_d_pC_per_N": null, "largest_shear_d_pC_per_N": null, "size_of_hydrostatic_d_pC_per_N": null, "largest_longitudinal_g_mV_m_per_N": null, "largest_thickness_coupling_k2_percent": null, "largest_shear_thickness_coupling_k2_percent": null, "largest_clamped_film_e31f_C_per_m2": null, "largest_harvesting_figure_GPa": null, "e_C_per_m2": {"e15": -0.02, "e24": -0.05, "e31": -0.03, "e32": -0.1, "e33": -0.32}, "d_pC_per_N": null, "elastic_constants_GPa": {"C11": 75.0, "C12": 2.7, "C13": 6.3, "C22": 35.9, "C23": -4.6, "C33": 24.9, "C44": 2.3, "C55": 0.9, "C66": 12.1}}, "ground_state": {"method": "r²SCAN+rVV10", "program": "dft", "energy_above_hull_meV_per_atom": 49, "magnetic_order": "none"}, "notes_on_the_results": {"notes": ["Strain coefficients, for a free crystal, as calculated but too unsure to count: d₁₅ = −17.3, d₂₄ = −23.4, d₃₁ = 1.0, d₃₂ = −4.5 and d₃₃ = −13.8 pC/N.", "The longitudinal e is largest in size along c, at −0.32 C/m². Of that, +0.14 comes from the electrons with the atoms held, and −0.46 from the atoms' shifts, to which the vibration at 580 cm⁻¹ (82% O and 17% Se, by kinetic energy) gives −0.40.", "The coupling k² of a plate's longitudinal thickness vibration is too unsure to count as a result, since a strain or a vibration is so soft that a small error in its stiffness would change it by more than a quarter. A shear thickness vibration's k² is too unsure to count as a result, since a small error in the forces would change it by more than a quarter.", "A clamped film's transverse coefficient e₃₁,f is too unsure to count as a result, since a small error in the forces would change it by more than a quarter.", "The strain coefficients d are too unsure to count one by one, since together they would change by more than a quarter with C₁₁, C₂₂, … C₆₆ each 1 GPa stiffer and the vibrations stiffer by their likely error. Most of that change comes from the elastic constants. So stiffened, the largest longitudinal d would be 9.8 pC/N, a plate's largest voltage coefficient g would be 218 mV m/N and the largest shear coefficient would be 13.0 pC/N. The hydrostatic coefficient is too unsure to count as a result, since a small error in the forces would change it by more than a quarter. For a field along the polar axis, in whichever sense gives the larger result, the least of the three principal strain coefficients is −1.0 pC/N.", "Those oversensitive figures came out as follows: the longitudinal k² 8.9%, the shear k² 5.2%, e₃₁,f 0.16 C/m², e₃₁,f²/ε 0.5 GPa, the largest longitudinal d 15.1 pC/N, a plate's largest g 305.4 mV m/N, the largest shear coefficient 23.4 pC/N and the hydrostatic coefficient 17.4 pC/N.", "The lowest vibration at Γ, at 6 cm⁻¹, is too near zero to tell whether the crystal would distort.", "The stiffness against its softest strain is too small, or too uncertain, to tell whether the structure is mechanically stable.", "The remaining notes are on the crystal's structure and ground state.", "The crystal's relaxation moved far from the starting structure.", "Another structure of this formula, in space group Cc, lies 22 meV per atom below the crystal."]}, "run_times": {"this_property": ["r²SCAN+rVV10 finite-difference Γ-point phonons with their ground state (20 atoms, 32 k-points): 2.2 min on 16 vCPUs (AMD EPYC).", "r²SCAN DFPT permittivity and Born charges with their ground state (20 atoms, 32 k-points, further k-points of its own for the field's response): 16 s on 16 vCPUs (AMD EPYC).", "r²SCAN+rVV10 single point with Berry-phase polarisation (20 atoms, 72 k-points): 18 s on 4 vCPUs (AMD EPYC).", "r²SCAN+rVV10 single point with Berry-phase polarisation, 6 runs (20 atoms, 72 k-points): 9 to 22 s each on 16 vCPUs, summing to 91 s.", "Together these used 65 vCPU-minutes."]}}